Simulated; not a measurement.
{"formula": "MgSn(BO3)2", "space_group": "R-3", "property": "large polarons", "method": {"name": "r²SCAN, by Fröhlich's model and Feynman's solution of it, from the band masses, the Born charges and the vibrations at Γ", "program": "dft", "known_error": "In our tests on six simple semiconductors and halides, the electrons' coupling lay within 20% of the value that follows from measurements in five (listed by Devreese, arXiv:cond-mat/0004497) and was half of it in CuCl (whose measured phonon we took from memory), and holes, edges of d or f bands and compounds of Pb, Bi or Po weren't tested."}, "notes": ["Spin–orbit coupling is left out. Where an edge is made of the levels of Sn, other than s levels, it can change that carrier's mass severalfold, and the other values change with the mass.", "Masses are in electron masses, at the polar phonons' energy from each band edge, and α is the Fröhlich coupling. The model leaves out short-range forces, which can trap a carrier whatever its α.", "Here k is in the reciprocal vectors of the cell that is given.", "The remaining notes are on the crystal's structure and ground state.", "The gap in r²SCAN is typically 20 to 30% too narrow, by our tests."], "values": {"electron_frohlich_coupling": 2.28, "electron_polaron_binding_meV": 181, "electron_polaron_mass_m_e": 1.2, "hole_frohlich_coupling": 5.42, "hole_polaron_binding_meV": 452, "hole_polaron_mass_m_e": null, "mean_longitudinal_polar_phonon_meV": 78}, "structure": {"cell": {"a": 4.715, "c": 14.935}, "sites": [["Mg", "3a", 0, 0, 0], ["Sn", "3b", 0, 0, 0.5], ["B", "6c", 0, 0, 0.248], ["O", "18f", 0.0023, 0.2931, 0.2485]], "relaxed_in": "r²SCAN", "starting_structure": "a calculated one from the Materials Project"}, "ground_state": {"method": "r²SCAN", "program": "dft", "energy_above_hull_meV_per_atom": 0, "magnetic_order": "none"}, "notes_on_the_results": {"notes": ["ε∞ is 3.17 and ε₀ is 8.07, and 1/ε∞ − 1/ε₀, as a mean over directions, is 0.192. The longitudinal polar modes that screen most lie between 37 and 174 meV. One mean stands for them only roughly.", "Electrons, at Γ: the conductivity mass is 0.73, and α uses ⟨√m⟩² = 0.73. Summed over the polar modes, α is 2.28, and with a mean phonon of 77 meV the length √(ħ/2mω) is 8.2 Å. The polaron is bound by 181 meV, and its mass is 1.2.", "Holes, at a point near k = (0.33, 0.24, 0.02): the conductivity mass is 3.8, and α uses ⟨√m⟩² = 4.1. Summed over the polar modes, α is 5.42, and with a mean phonon of 77 meV the length √(ħ/2mω) is 3.5 Å. The polaron is bound by 452 meV, and its mass is 27. With the band's anisotropy, the coupling adds to the polaron's mass, to first order, as α = 7.11 would in a round band. By direction and band, the masses run from about 1.6 to 17 or more, so one mass stands for them only roughly. The polaron's mass counts as no value, since at so strong a coupling it rises steeply with any error in α, and the carrier may trap itself. Many carriers would lie further from the edge than the band was followed, so the conductivity mass and the polaron's mass are rough. Another valley at Γ, 0.10 eV further from the gap, is left out.", "Each band within 0.12 eV of an edge is calculated out to 0.4 Å⁻¹ from it, and interpolated smoothly between the calculated directions. The conductivity mass is from the carriers' mean squared speed in those bands, by Boltzmann's weights. Their kT is set to two fifths of the phonons' energy, so that a parabolic band's current would be carried at that energy.", "For the coupling and the range of masses, a band is taken as a parabola in each direction, which understates α and the polaron's mass where it flattens further out. Where it doesn't reach the phonons' energy, the parabola is fitted where it comes nearest to that, and is rough. In the coupling, a split-off band counts by its Boltzmann factor at 300 K, or is left out if it's over 0.04 eV away and flat in some direction. A polaron's mass is the conductivity mass times the factor that Feynman's whole solution gives for the ellipsoid that best fits its band."]}, "run_times": {"this_property": ["r²SCAN DFPT Γ-point phonons, permittivity and Born charges with their ground state (10 atoms, 100 k-points, 144-point k-mesh for the field's response in a reduced basis): 56 s on 16 vCPUs (AMD EPYC).", "r²SCAN single point with band energies, 5 runs (10 atoms, 100 k-points): from 3 s (bands at 1 k-point) to 7 s (bands at 77 k-points) on 4 vCPUs (Intel Xeon), summing to 22 s.", "r²SCAN single point with band energies (10 atoms, 100 k-points, bands at 393 k-points): 7 s on 16 vCPUs (AMD EPYC).", "Together these used 18 vCPU-minutes."]}}